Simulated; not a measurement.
{"series": "Core levels after adsorption of Ti(OiPr)4 on α-Al₂O₃(0001)", "what_changes": "how the surface is ended", "about": "These values are gathered from the members' own records, and the series may have further members that aren't given here. A pair of members is compared in the methods that have both. The methods disagree on it if two put it in opposite orders, each by more than any stated margin, and it's otherwise too close to tell if one is within that margin. Signs are counted likewise. A percentage is null where the mean size is within the margin. Agreement between methods doesn't show that they're right.", "quantities": [{"quantity": "Ti 2p3/2 binding energy from the clean face's vacuum level, in eV", "methods_and_checks": ["Plane-wave PAW DFT in VASP 6.6.1, as the difference of total energies with and without a core hole, corrected on a surface for the hole's periodic images. Each functional takes the same structure, which r²SCAN+rVV10 in our DFT code relaxed, mostly from a learned potential's proposal. Each element's binding energies are tied to one measured line, so the functionals' agreement on their size shows little, and it's their changes between members that test them. The runs have a frozen core, and on our test molecules r²SCAN's 2p shifts of Al, Si, P and S were on average 6 to 7% larger than all-electron PySCF's, by up to 0.6 eV, and some metals' were off by as large a share or more. A small shift whose initial- and final-state parts nearly cancel can be off by a larger one. A member with unlike atoms of an element gives the sort that its note names. Unless the quantity names an element, that atom can be of another element from one member to the next, as the one that binds comes first. Outside metals each face has its own zero, its vacuum level, so a change of binding energy between faces includes that of their potentials, and spectra wouldn't show it as it stands. Members can differ in their site and coverage, and their own records have the known errors."], "members": [{"member": "bare α-Al₂O₃(0001)", "note": "2p3/2 of Ti in Ti(OiPr)4, bonded to 4 O, and to 3 O of the surface; its own record has a doubt; its sort is unchecked against measurements. Its energy was slow to settle, probably as electrons drifted into a level that the hole pulls down, so every functional's value may include some or all of that transfer.", "HSE06": 463.79, "PBEsol": 462.99}, {"member": "hydroxylated α-Al₂O₃(0001), with 15.3 bridging OH per nm²", "note": "2p3/2 of Ti in Ti(OiPr)4, bonded to 4 O, and to O of the surface; its own record has a doubt; its sort is unchecked against measurements. Its energy was slow to settle, probably as electrons drifted into a level that the hole pulls down, so every functional's value may include some or all of that transfer. Its values, but for PBEsol's, are from a second start, which stops sooner, with less transfer of electrons, and where a transfer is real the first may be the better.", "HSE06": 462.24, "PBEsol": 461.65}]}, {"quantity": "shift from free Ti(OiPr)4's Ti bonded to 4 O, in eV", "methods_and_checks": ["Plane-wave PAW DFT in VASP 6.6.1, as the difference of total energies with and without a core hole, corrected on a surface for the hole's periodic images. Each functional takes the same structure, which r²SCAN+rVV10 in our DFT code relaxed, mostly from a learned potential's proposal. Each element's binding energies are tied to one measured line, so the functionals' agreement on their size shows little, and it's their changes between members that test them. The runs have a frozen core, and on our test molecules r²SCAN's 2p shifts of Al, Si, P and S were on average 6 to 7% larger than all-electron PySCF's, by up to 0.6 eV, and some metals' were off by as large a share or more. A small shift whose initial- and final-state parts nearly cancel can be off by a larger one. A member with unlike atoms of an element gives the sort that its note names. Unless the quantity names an element, that atom can be of another element from one member to the next, as the one that binds comes first. Outside metals each face has its own zero, its vacuum level, so a change of binding energy between faces includes that of their potentials, and spectra wouldn't show it as it stands. Members can differ in their site and coverage, and their own records have the known errors."], "members": [{"member": "bare α-Al₂O₃(0001)", "note": "2p3/2 of Ti in Ti(OiPr)4, bonded to 4 O, and to 3 O of the surface; counted from free Ti(OiPr)4's Ti bonded to 4 O; its own record has a doubt; its sort is unchecked against measurements. Its energy was slow to settle, probably as electrons drifted into a level that the hole pulls down, so every functional's value may include some or all of that transfer.", "HSE06": 1.31, "PBEsol": 1.02}, {"member": "hydroxylated α-Al₂O₃(0001), with 15.3 bridging OH per nm²", "note": "2p3/2 of Ti in Ti(OiPr)4, bonded to 4 O, and to O of the surface; counted from free Ti(OiPr)4's Ti bonded to 4 O; its own record has a doubt; its sort is unchecked against measurements. Its energy was slow to settle, probably as electrons drifted into a level that the hole pulls down, so every functional's value may include some or all of that transfer. Its values, but for PBEsol's, are from a second start, which stops sooner, with less transfer of electrons, and where a transfer is real the first may be the better.", "HSE06": -0.23, "PBEsol": -0.33}]}, {"quantity": "O 1s binding energy from the clean face's vacuum level, in eV", "methods_and_checks": ["Plane-wave PAW DFT in VASP 6.6.1, as the difference of total energies with and without a core hole, corrected on a surface for the hole's periodic images. Each functional takes the same structure, which r²SCAN+rVV10 in our DFT code relaxed, mostly from a learned potential's proposal. Each element's binding energies are tied to one measured line, so the functionals' agreement on their size shows little, and it's their changes between members that test them. The runs have a frozen core, and on our test molecules r²SCAN's 2p shifts of Al, Si, P and S were on average 6 to 7% larger than all-electron PySCF's, by up to 0.6 eV, and some metals' were off by as large a share or more. A small shift whose initial- and final-state parts nearly cancel can be off by a larger one. A member with unlike atoms of an element gives the sort that its note names. Unless the quantity names an element, that atom can be of another element from one member to the next, as the one that binds comes first. Outside metals each face has its own zero, its vacuum level, so a change of binding energy between faces includes that of their potentials, and spectra wouldn't show it as it stands. Members can differ in their site and coverage, and their own records have the known errors."], "members": [{"member": "bare α-Al₂O₃(0001)", "note": "1s of O in Ti(OiPr)4, bonded to C and Ti, and to Al of the surface; its sort is unchecked against measurements", "r²SCAN": 536.91, "HSE06": 536.93, "PBEsol": 537.02}, {"member": "hydroxylated α-Al₂O₃(0001), with 15.3 bridging OH per nm²", "note": "1s of O in Ti(OiPr)4, bonded to C and Ti; its sort is unchecked against measurements", "r²SCAN": 535.61, "HSE06": 535.6, "PBEsol": 535.72}], "agreement": {"margin": 0.1, "all methods": {"on_each_member's_sign": {"agree": 2, "disagree": 0}, "on_each_pair's_order": {"agree": 1, "disagree": 0}}, "HSE06 against r²SCAN": {"on_each_member's_sign": {"agree": 2, "disagree": 0}, "on_each_pair's_order": {"agree": 1, "disagree": 0}, "mean_difference": 0.005, "mean_absolute_difference_as_percent_of_the_mean_size": 0.0, "mean_absolute_difference_in_changes_between_members_as_percent_of_their_mean_size": 2.3}, "PBEsol against r²SCAN": {"on_each_member's_sign": {"agree": 2, "disagree": 0}, "on_each_pair's_order": {"agree": 1, "disagree": 0}, "mean_difference": 0.11, "mean_absolute_difference_as_percent_of_the_mean_size": 0.0, "mean_absolute_difference_in_changes_between_members_as_percent_of_their_mean_size": 0.0}}}, {"quantity": "shift from free Ti(OiPr)4's O bonded to C and Ti, in eV", "methods_and_checks": ["Plane-wave PAW DFT in VASP 6.6.1, as the difference of total energies with and without a core hole, corrected on a surface for the hole's periodic images. Each functional takes the same structure, which r²SCAN+rVV10 in our DFT code relaxed, mostly from a learned potential's proposal. Each element's binding energies are tied to one measured line, so the functionals' agreement on their size shows little, and it's their changes between members that test them. The runs have a frozen core, and on our test molecules r²SCAN's 2p shifts of Al, Si, P and S were on average 6 to 7% larger than all-electron PySCF's, by up to 0.6 eV, and some metals' were off by as large a share or more. A small shift whose initial- and final-state parts nearly cancel can be off by a larger one. A member with unlike atoms of an element gives the sort that its note names. Unless the quantity names an element, that atom can be of another element from one member to the next, as the one that binds comes first. Outside metals each face has its own zero, its vacuum level, so a change of binding energy between faces includes that of their potentials, and spectra wouldn't show it as it stands. Members can differ in their site and coverage, and their own records have the known errors."], "members": [{"member": "bare α-Al₂O₃(0001)", "note": "1s of O in Ti(OiPr)4, bonded to C and Ti, and to Al of the surface; counted from free Ti(OiPr)4's O bonded to C and Ti; its sort is unchecked against measurements", "r²SCAN": 0.59, "HSE06": 0.59, "PBEsol": 0.59}, {"member": "hydroxylated α-Al₂O₃(0001), with 15.3 bridging OH per nm²", "note": "1s of O in Ti(OiPr)4, bonded to C and Ti; counted from free Ti(OiPr)4's O bonded to C and Ti; its sort is unchecked against measurements", "r²SCAN": -0.71, "HSE06": -0.73, "PBEsol": -0.71}], "agreement": {"margin": 0.1, "all methods": {"on_each_member's_sign": {"agree": 2, "disagree": 0}, "on_each_pair's_order": {"agree": 1, "disagree": 0}}, "HSE06 against r²SCAN": {"on_each_member's_sign": {"agree": 2, "disagree": 0}, "on_each_pair's_order": {"agree": 1, "disagree": 0}, "mean_difference": -0.01, "mean_absolute_difference_as_percent_of_the_mean_size": 1.5, "mean_absolute_difference_in_changes_between_members_as_percent_of_their_mean_size": 1.5}, "PBEsol against r²SCAN": {"on_each_member's_sign": {"agree": 2, "disagree": 0}, "on_each_pair's_order": {"agree": 1, "disagree": 0}, "mean_difference": 0.0, "mean_absolute_difference_as_percent_of_the_mean_size": 0.0, "mean_absolute_difference_in_changes_between_members_as_percent_of_their_mean_size": 0.0}}}, {"quantity": "C 1s binding energy from the clean face's vacuum level, in eV", "methods_and_checks": ["Plane-wave PAW DFT in VASP 6.6.1, as the difference of total energies with and without a core hole, corrected on a surface for the hole's periodic images. Each functional takes the same structure, which r²SCAN+rVV10 in our DFT code relaxed, mostly from a learned potential's proposal. Each element's binding energies are tied to one measured line, so the functionals' agreement on their size shows little, and it's their changes between members that test them. The runs have a frozen core, and on our test molecules r²SCAN's 2p shifts of Al, Si, P and S were on average 6 to 7% larger than all-electron PySCF's, by up to 0.6 eV, and some metals' were off by as large a share or more. A small shift whose initial- and final-state parts nearly cancel can be off by a larger one. A member with unlike atoms of an element gives the sort that its note names. Unless the quantity names an element, that atom can be of another element from one member to the next, as the one that binds comes first. Outside metals each face has its own zero, its vacuum level, so a change of binding energy between faces includes that of their potentials, and spectra wouldn't show it as it stands. Members can differ in their site and coverage, and their own records have the known errors."], "members": [{"member": "bare α-Al₂O₃(0001)", "note": "1s of C in Ti(OiPr)4, bonded to H, O and 2 C; its sort is unchecked against measurements", "r²SCAN": 291.51, "HSE06": 291.57, "PBEsol": 291.53}, {"member": "hydroxylated α-Al₂O₃(0001), with 15.3 bridging OH per nm²", "note": "1s of C in Ti(OiPr)4, bonded to H, O and 2 C; the mean of 3 at 290.89 and 1 at 291.58 in r²SCAN; its sort is unchecked against measurements", "r²SCAN": 291.06, "HSE06": 291.12, "PBEsol": 291.08}], "agreement": {"margin": 0.1, "all methods": {"on_each_member's_sign": {"agree": 2, "disagree": 0}, "on_each_pair's_order": {"agree": 1, "disagree": 0}}, "HSE06 against r²SCAN": {"on_each_member's_sign": {"agree": 2, "disagree": 0}, "on_each_pair's_order": {"agree": 1, "disagree": 0}, "mean_difference": 0.06, "mean_absolute_difference_as_percent_of_the_mean_size": 0.0, "mean_absolute_difference_in_changes_between_members_as_percent_of_their_mean_size": 0.0}, "PBEsol against r²SCAN": {"on_each_member's_sign": {"agree": 2, "disagree": 0}, "on_each_pair's_order": {"agree": 1, "disagree": 0}, "mean_difference": 0.02, "mean_absolute_difference_as_percent_of_the_mean_size": 0.0, "mean_absolute_difference_in_changes_between_members_as_percent_of_their_mean_size": 0.0}}}, {"quantity": "shift from free Ti(OiPr)4's C bonded to H, O and 2 C, in eV", "methods_and_checks": ["Plane-wave PAW DFT in VASP 6.6.1, as the difference of total energies with and without a core hole, corrected on a surface for the hole's periodic images. Each functional takes the same structure, which r²SCAN+rVV10 in our DFT code relaxed, mostly from a learned potential's proposal. Each element's binding energies are tied to one measured line, so the functionals' agreement on their size shows little, and it's their changes between members that test them. The runs have a frozen core, and on our test molecules r²SCAN's 2p shifts of Al, Si, P and S were on average 6 to 7% larger than all-electron PySCF's, by up to 0.6 eV, and some metals' were off by as large a share or more. A small shift whose initial- and final-state parts nearly cancel can be off by a larger one. A member with unlike atoms of an element gives the sort that its note names. Unless the quantity names an element, that atom can be of another element from one member to the next, as the one that binds comes first. Outside metals each face has its own zero, its vacuum level, so a change of binding energy between faces includes that of their potentials, and spectra wouldn't show it as it stands. Members can differ in their site and coverage, and their own records have the known errors."], "members": [{"member": "bare α-Al₂O₃(0001)", "note": "1s of C in Ti(OiPr)4, bonded to H, O and 2 C; counted from free Ti(OiPr)4's C bonded to H, O and 2 C; its sort is unchecked against measurements", "r²SCAN": -0.24, "HSE06": -0.25, "PBEsol": -0.26}, {"member": "hydroxylated α-Al₂O₃(0001), with 15.3 bridging OH per nm²", "note": "1s of C in Ti(OiPr)4, bonded to H, O and 2 C; the mean of 3 at -0.86 and 1 at -0.17 in r²SCAN; counted from free Ti(OiPr)4's C bonded to H, O and 2 C; its sort is unchecked against measurements", "r²SCAN": -0.69, "HSE06": -0.7, "PBEsol": -0.7}], "agreement": {"margin": 0.1, "all methods": {"on_each_member's_sign": {"agree": 2, "disagree": 0}, "on_each_pair's_order": {"agree": 1, "disagree": 0}}, "HSE06 against r²SCAN": {"on_each_member's_sign": {"agree": 2, "disagree": 0}, "on_each_pair's_order": {"agree": 1, "disagree": 0}, "mean_difference": -0.01, "mean_absolute_difference_as_percent_of_the_mean_size": 2.2, "mean_absolute_difference_in_changes_between_members_as_percent_of_their_mean_size": 0.0}, "PBEsol against r²SCAN": {"on_each_member's_sign": {"agree": 2, "disagree": 0}, "on_each_pair's_order": {"agree": 1, "disagree": 0}, "mean_difference": -0.015, "mean_absolute_difference_as_percent_of_the_mean_size": 3.2, "mean_absolute_difference_in_changes_between_members_as_percent_of_their_mean_size": 2.2}}}, {"quantity": "shift from free Ti(OiPr)4's C bonded to 3 H and C, in eV", "methods_and_checks": ["Plane-wave PAW DFT in VASP 6.6.1, as the difference of total energies with and without a core hole, corrected on a surface for the hole's periodic images. Each functional takes the same structure, which r²SCAN+rVV10 in our DFT code relaxed, mostly from a learned potential's proposal. Each element's binding energies are tied to one measured line, so the functionals' agreement on their size shows little, and it's their changes between members that test them. The runs have a frozen core, and on our test molecules r²SCAN's 2p shifts of Al, Si, P and S were on average 6 to 7% larger than all-electron PySCF's, by up to 0.6 eV, and some metals' were off by as large a share or more. A small shift whose initial- and final-state parts nearly cancel can be off by a larger one. A member with unlike atoms of an element gives the sort that its note names. Unless the quantity names an element, that atom can be of another element from one member to the next, as the one that binds comes first. Outside metals each face has its own zero, its vacuum level, so a change of binding energy between faces includes that of their potentials, and spectra wouldn't show it as it stands. Members can differ in their site and coverage, and their own records have the known errors."], "members": [{"member": "bare α-Al₂O₃(0001)", "note": "1s of C in Ti(OiPr)4, bonded to 3 H and C; counted from free Ti(OiPr)4's C bonded to 3 H and C; its sort is unchecked against measurements", "r²SCAN": -0.2, "HSE06": -0.21, "PBEsol": -0.24}, {"member": "hydroxylated α-Al₂O₃(0001), with 15.3 bridging OH per nm²", "note": "1s of C in Ti(OiPr)4, bonded to 3 H and C; counted from free Ti(OiPr)4's C bonded to 3 H and C; its sort is unchecked against measurements", "r²SCAN": -0.74, "HSE06": -0.74, "PBEsol": -0.76}], "agreement": {"margin": 0.1, "all methods": {"on_each_member's_sign": {"agree": 2, "disagree": 0}, "on_each_pair's_order": {"agree": 1, "disagree": 0}}, "HSE06 against r²SCAN": {"on_each_member's_sign": {"agree": 2, "disagree": 0}, "on_each_pair's_order": {"agree": 1, "disagree": 0}, "mean_difference": -0.005, "mean_absolute_difference_as_percent_of_the_mean_size": 1.1, "mean_absolute_difference_in_changes_between_members_as_percent_of_their_mean_size": 1.9}, "PBEsol against r²SCAN": {"on_each_member's_sign": {"agree": 2, "disagree": 0}, "on_each_pair's_order": {"agree": 1, "disagree": 0}, "mean_difference": -0.03, "mean_absolute_difference_as_percent_of_the_mean_size": 6.4, "mean_absolute_difference_in_changes_between_members_as_percent_of_their_mean_size": 3.7}}}, {"quantity": "shift from the substrate's own line, of a surface atom that the species has changed, in eV", "methods_and_checks": ["Plane-wave PAW DFT in VASP 6.6.1, as the difference of total energies with and without a core hole, corrected on a surface for the hole's periodic images. Each functional takes the same structure, which r²SCAN+rVV10 in our DFT code relaxed, mostly from a learned potential's proposal. Each element's binding energies are tied to one measured line, so the functionals' agreement on their size shows little, and it's their changes between members that test them. The runs have a frozen core, and on our test molecules r²SCAN's 2p shifts of Al, Si, P and S were on average 6 to 7% larger than all-electron PySCF's, by up to 0.6 eV, and some metals' were off by as large a share or more. A small shift whose initial- and final-state parts nearly cancel can be off by a larger one. A member with unlike atoms of an element gives the sort that its note names. Unless the quantity names an element, that atom can be of another element from one member to the next, as the one that binds comes first. Outside metals each face has its own zero, its vacuum level, so a change of binding energy between faces includes that of their potentials, and spectra wouldn't show it as it stands. Members can differ in their site and coverage, and their own records have the known errors."], "members": [{"member": "bare α-Al₂O₃(0001)", "note": "1s of surface O bonded to 3 Al, and to Ti of the species; its sort is unchecked against measurements", "r²SCAN": 0.32, "HSE06": 0.4, "PBEsol": 0.31}, {"member": "hydroxylated α-Al₂O₃(0001), with 15.3 bridging OH per nm²", "note": "1s of surface O bonded to H and 2 Al, and to Ti of the species; its sort is unchecked against measurements", "r²SCAN": 1.37, "HSE06": 1.41, "PBEsol": 1.23}], "agreement": {"margin": 0.1, "all methods": {"on_each_member's_sign": {"agree": 2, "disagree": 0}, "on_each_pair's_order": {"agree": 1, "disagree": 0}}, "HSE06 against r²SCAN": {"on_each_member's_sign": {"agree": 2, "disagree": 0}, "on_each_pair's_order": {"agree": 1, "disagree": 0}, "mean_difference": 0.06, "mean_absolute_difference_as_percent_of_the_mean_size": 7.1, "mean_absolute_difference_in_changes_between_members_as_percent_of_their_mean_size": 3.8}, "PBEsol against r²SCAN": {"on_each_member's_sign": {"agree": 2, "disagree": 0}, "on_each_pair's_order": {"agree": 1, "disagree": 0}, "mean_difference": -0.075, "mean_absolute_difference_as_percent_of_the_mean_size": 8.9, "mean_absolute_difference_in_changes_between_members_as_percent_of_their_mean_size": 12.4}}}]}